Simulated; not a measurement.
{"material": "amorphous Ga₉Se₈₁Te₁₀", "family": "selector and phase-change alloys", "design": {"base": "Se", "second": "Ga", "second_percent": 9, "third": "Te", "third_percent": 10, "fourth": null, "fourth_percent": 0}, "nominal_atomic_percent": {"Ga": 9.0, "Se": 81.0, "Te": 10.0}, "method": "One cell of this glass, which learned potentials quenched from the melt and DFT then relaxed. One cell's values scatter about the glass's. The melts were cooled under a load, which was chosen to bring six trial glasses near their measured densities. So fast a quench leaves more disorder than a real glass has, and the composition may really crystallise or unmix. VASP then calculated the cells in r²SCAN+rVV10 at one k-point, without spin. A cell counts as relaxed if no force is over 0.15 eV/Å. A learned potential proposes how the ions follow a strain or a field, and directions in which it slides are pinned. That can leave one cell's modulus a fifth too high. The moduli are Voigt's averages, an upper bound. Neighbours are counted within 0.4 Å of the sum of their covalent radii but not across four-membered rings, and their means are over the atoms. The mean bond length averages each kind of bond's median. The formation energy is from the elements' crystals and molecules, whose runs had their own cutoff and k-meshes, with no correction. The electrons' responses are plain r²SCAN's. The spectrum is of independent electrons on a finer mesh, with the empty bands raised by HSE06's shift. Tauc's line is fitted where α is 100,000 to 400,000 per cm. The index is at 1550 nm, from that spectrum alone. The index leaves out the defects' absorption, below the Tauc gap or under 0.25 eV in r²SCAN. A nearly gapless cell's index can be a fifth from the others'.", "check_against_measurements": {"summary": "Against measurements on chalcogenide films and glasses, this method's mean error, and its root-mean-square error in a change, were: density 3% low and 4% (32 cases, and 1 with no value); Young's modulus 14% low and 20% (32 cases); index 7% high and 11% (18 cases); dielectric constant κ 4% high and 24% (8 cases, and 2 with no value); Tauc gap 22% low and 29% (27 cases). Over amorphous materials of all sorts, they were 1% high and 2% for 50 bond lengths, and 1% high and 13% for 53 coordination numbers. Between like materials the Tauc gap did no better than predicting no change. There were too few cases to judge dielectric constant κ. No formation energy or thermal conductivity was compared.", "properties": {"density": {"bar": "met", "least_change_taken_as_resolved": "10%"}, "Young's modulus": {"bar": "missed, with an error in a change of 20%, against a bar of 13% and 44% for predicting no change", "least_change_taken_as_resolved": "22%"}, "refractive index": {"bar": "missed, with an error in a change of 11%, against a bar of 3.5% and 22% for predicting no change", "least_change_taken_as_resolved": "13%"}, "mean bond length": {"bar": "missed, with an error in a change of 2.7% among films, against a bar of 2% and 22% for predicting no change", "least_change_taken_as_resolved": "4%"}, "mean coordination number": {"bar": "missed, with an error in a change of 13% (15% among films), against a bar of 10% and 69% for predicting no change", "least_change_taken_as_resolved": "17%"}}, "failed": {"Tauc gap, between like materials": "an error in a change of 29%, against a bar of 9% and 24% for predicting no change"}}, "atoms_in_the_cell": {"Ga": 10, "Se": 83, "Te": 10}, "density_g_per_cm3": 4.535, "youngs_modulus_gpa": 14.965, "mean_coordination": 2.311, "mean_bond_length_angstrom": 2.43, "formation_energy_ev_per_atom": -0.075, "bulk_modulus_gpa": 11.328, "shear_modulus_gpa": 5.846, "failures": [], "structure_from_the_learned_potential": {"cubic_cell_side_angstrom": 14.579, "positions_angstrom": {"Ga": [[6.347, 8.432, 12.303], [8.789, 1.984, 11.594], [11.207, 4.86, 12.89], [8.063, 10.824, 13.433], [7.407, 5.123, 11.736], [2.814, 8.438, 11.385], [10.044, 7.806, 13.018], [4.42, 14.508, 11.345], [5.017, 11.21, 12.63], [6.9, 14.382, 13.837]], "Se": [[10.341, 11.396, 13.564], [13.46, 0.457, 6.012], [3.182, 4.039, 8.344], [9.139, 2.59, 4.153], [3.814, 0.316, 6.461], [8.32, 14.253, 11.936], [5.377, 4.776, 7.826], [13.211, 4.003, 11.979], [9.82, 13.888, 7.782], [5.374, 9.475, 2.731], [0.741, 9.723, 11.325], [10.902, 9.744, 11.876], [2.281, 6.137, 5.846], [6.286, 12.077, 14.556], [6.02, 6.737, 10.761], [11.612, 0.398, 14.378], [10.401, 2.55, 9.91], [13.764, 2.403, 7.288], [2.845, 1.811, 3.884], [2.547, 1.076, 10.235], [3.003, 3.401, 10.578], [12.104, 11.329, 6.101], [12.391, 2.002, 11.009], [13.489, 8.001, 5.602], [4.203, 9.007, 13.366], [6.687, 11.243, 3.468], [6.085, 14.163, 9.606], [12.02, 12.654, 4.155], [7.388, 5.963, 4.008], [2.296, 13.43, 5.439], [12.94, 3.624, 3.984], [6.028, 6.079, 2.029], [13.654, 1.765, 2.715], [9.853, 8.607, 7.505], [2.7, 14.512, 0.369], [3.353, 10.639, 2.149], [6.967, 10.583, 11.262], [4.377, 13.256, 8.229], [4.148, 9.104, 9.481], [7.943, 8.458, 14.172], [11.88, 5.55, 7.924], [4.887, 1.066, 13.418], [13.545, 2.778, 0.558], [2.179, 6.128, 11.502], [14.451, 8.23, 8.751], [2.423, 3.624, 14.18], [10.411, 9.901, 1.941], [1.047, 7.915, 1.111], [12.643, 7.498, 3.483], [9.28, 4.792, 3.348], [13.126, 13.644, 9.313], [3.138, 9.634, 5.956], [1.339, 6.428, 8.831], [0.476, 4.533, 0.673], [11.455, 6.586, 14.498], [4.111, 3.818, 3.672], [12.378, 11.082, 2.434], [9.924, 2.79, 6.36], [7.987, 2.085, 7.602], [3.305, 12.417, 11.679], [9.741, 3.002, 13.737], [4.112, 7.52, 6.242], [14.076, 9.285, 0.03], [10.367, 8.114, 3.545], [14.15, 10.27, 5.724], [6.009, 3.902, 1.205], [6.975, 10.432, 7.275], [0.289, 13.017, 10.697], [1.693, 9.241, 2.948], [0.414, 13.451, 6.822], [9.687, 6.022, 11.313], [7.936, 0.636, 1.277], [0.971, 10.733, 13.484], [2.475, 5.482, 3.539], [11.249, 13.245, 10.71], [0.565, 13.489, 1.47], [6.878, 14.134, 5.544], [9.124, 13.47, 5.611], [6.779, 3.031, 10.972], [6.215, 3.068, 6.463], [8.649, 9.49, 5.732], [0.052, 3.793, 5.579], [3.461, 5.573, 13.585]], "Te": [[0.693, 0.446, 12.252], [5.558, 11.891, 5.746], [8.039, 4.846, 14.398], [9.466, 6.053, 7.276], [12.289, 7.231, 9.805], [13.554, 13.263, 14.076], [9.938, 13.689, 1.338], [2.277, 10.318, 8.326], [4.084, 0.081, 2.471], [9.86, 11.715, 9.27]]}}, "structure_relaxed_by_dft": {"cubic_cell_side_angstrom": 14.617, "positions_angstrom": {"Ga": [[6.353, 8.546, 12.39], [8.929, 2.053, 11.628], [11.216, 4.933, 13.021], [8.112, 10.961, 13.499], [7.577, 5.234, 11.778], [2.9, 8.757, 11.472], [10.083, 7.934, 13.176], [4.424, 14.595, 11.35], [5.071, 11.377, 12.72], [6.964, 14.543, 13.866]], "Se": [[10.389, 11.571, 13.655], [13.583, 0.2, 6.062], [3.451, 3.797, 7.937], [9.391, 2.724, 3.902], [3.795, 0.232, 6.578], [8.435, 14.373, 12.015], [5.533, 4.67, 7.433], [13.288, 4.1, 12.251], [10.115, 13.56, 7.573], [5.216, 9.664, 2.642], [0.735, 9.807, 11.299], [11.062, 9.856, 12.097], [2.16, 6.282, 5.865], [6.347, 12.236, 0.005], [5.922, 6.726, 11.0], [11.68, 0.591, 14.487], [10.593, 2.645, 10.014], [13.838, 2.031, 7.517], [2.734, 1.812, 3.988], [2.521, 1.17, 10.265], [3.481, 3.331, 10.275], [12.2, 11.115, 6.298], [12.61, 2.11, 11.104], [13.067, 7.616, 5.55], [4.216, 9.166, 13.477], [6.671, 11.277, 3.431], [6.083, 14.264, 9.611], [12.137, 12.458, 4.298], [7.075, 5.746, 4.004], [2.362, 13.392, 5.41], [13.057, 3.668, 4.381], [5.897, 6.089, 1.968], [13.74, 1.942, 2.894], [9.78, 8.547, 7.322], [2.722, 0.023, 0.441], [3.279, 10.941, 2.013], [7.01, 10.67, 11.33], [4.397, 13.214, 8.322], [4.189, 9.07, 9.499], [7.943, 8.581, 14.267], [11.414, 5.275, 7.581], [4.921, 1.14, 13.413], [13.617, 3.031, 0.777], [1.76, 6.526, 11.953], [0.04, 7.555, 8.763], [2.375, 3.481, 14.054], [10.452, 10.018, 1.829], [1.005, 8.085, 1.246], [12.354, 7.322, 3.367], [9.237, 5.048, 3.432], [13.13, 13.855, 9.391], [3.168, 9.77, 5.931], [1.496, 5.885, 9.575], [0.745, 4.604, 0.768], [11.377, 6.62, 0.077], [3.714, 3.939, 3.437], [12.483, 10.98, 2.533], [10.294, 2.707, 6.037], [8.36, 2.102, 7.431], [3.323, 12.5, 11.724], [9.752, 3.069, 13.852], [4.061, 7.604, 6.042], [14.029, 9.244, 14.577], [10.16, 8.2, 3.394], [14.043, 9.764, 5.817], [5.85, 4.019, 0.837], [7.053, 10.496, 7.262], [0.32, 13.278, 10.761], [1.577, 9.638, 2.92], [0.492, 13.177, 6.787], [9.8, 6.203, 11.409], [7.932, 0.733, 1.326], [0.812, 10.772, 13.463], [2.004, 5.513, 3.623], [11.187, 13.345, 10.648], [0.65, 13.642, 1.558], [7.0, 14.155, 5.674], [9.189, 13.313, 5.461], [7.002, 3.176, 10.886], [6.533, 2.864, 6.248], [8.526, 9.461, 5.597], [0.15, 3.579, 5.976], [3.471, 5.302, 13.092]], "Te": [[0.684, 0.61, 12.381], [5.618, 11.972, 5.779], [8.07, 4.952, 14.474], [9.012, 6.105, 7.673], [12.303, 6.916, 9.444], [13.588, 13.491, 14.243], [9.971, 13.88, 1.387], [2.236, 10.21, 8.312], [4.14, 0.275, 2.555], [10.165, 11.485, 9.28]]}}, "run_times": ["melt and quench on a learned NEP in LAMMPS, and an anneal on PET-MAD-S 1.6, 6 runs (97 to 103 atoms): 671 to 1,353 s each on 4 vCPUs (AMD EPYC, Intel Xeon).", "r²SCAN+rVV10 relaxation in VASP, 6 runs (97 to 103 atoms): 549 to 2,417 s each on 16 vCPUs (AMD EPYC, Intel Xeon).", "r²SCAN response to a field in VASP, with no result, 3 runs: 98 to 115 s each on 16 vCPUs (AMD EPYC).", "r²SCAN+rVV10 elastic constants in VASP, 6 runs (97 to 103 atoms): 902 to 2,430 s each on 16 vCPUs (AMD EPYC, Intel Xeon).", "HSE06 levels in VASP, 4 runs (97 to 103 atoms): 244 to 1,394 s each on 16 vCPUs (AMD EPYC, Intel Xeon).", "r²SCAN optical spectrum in VASP, 4 runs (97 to 103 atoms): 570 to 870 s each on 16 vCPUs (AMD EPYC, Intel Xeon).", "r²SCAN response to a field in VASP (103 atoms): 2,773 s on 16 vCPUs (AMD EPYC).", "r²SCAN+rVV10 force constants in VASP (103 atoms): 1,093 s on 16 vCPUs (AMD EPYC)."]}